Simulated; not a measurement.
{"formula": "Ru2MnGa", "space_group": "Fm-3m", "property": "relaxed structure and ground state", "method": {"name": "PBEsol", "program": "dft", "in_general": "The crystal is relaxed with density functional theory in a plane-wave PAW code, using PBEsol, a GGA functional, with spin. DFT starts from a learned potential's guess (PET-MAD or PET-OMat) where that lies near the starting structure, and from the starting structure too where the guess goes far. A few collinear magnetic orders are tried wherever a moment survives, and the relaxation keeps the starting symmetry unless such an order lowers it. All this is at 0 K, for perfectly ordered crystals, without zero-point energy, spin–orbit coupling, a Hubbard U or long-range dispersion forces."}, "structure": {"cell": {"a": 5.912}, "sites": [["Ru", "8c", 0.25, 0.25, 0.25], ["Mn", "4a", 0, 0, 0], ["Ga", "4b", 0.5, 0.5, 0.5]], "relaxed_in": "PBEsol", "starting_structure": "a calculated one from the Materials Cloud three-dimensional crystals database, as copied in the data set Massive Atomic Diversity", "before_relaxation": {"space_group": "Fm-3m", "cell": {"a": 5.913}, "sites": [["Ru", "8c", 0.25, 0.25, 0.25], ["Mn", "4a", 0, 0, 0], ["Ga", "4b", 0.5, 0.5, 0.5]]}}, "values": {"volume_Å3_per_atom": 12.91, "density_g_per_cm3": 10.5, "formation_energy_eV_per_atom": -0.222, "band_gap_eV": 0.0, "magnetic_order": "antiferromagnetic", "net_spin_moment_μB_per_formula_unit": 0.0, "largest_atomic_spin_moment_μB": 2.47}, "notes_on_the_results": {"notes": ["Relaxed Ru₂MnGa: space group Fm-3m, 4 atoms in the primitive cell, 12.91 Å³ per atom, 10.50 g/cm³", "Neighbours: Ru has 4 Mn at 2.56 Å, 4 Ga at 2.56 Å and 6 Ru at 2.96 Å. Mn has 8 Ru at 2.56 Å and 6 Ga at 2.96 Å. Ga has 8 Ru at 2.56 Å and 6 Mn at 2.96 Å.", "Formation energy: −0.222 eV per atom, from hcp Ru (space group P6_3/mmc), α-Mn (space group I-43m, taken as ferrimagnetic, unlike the real metal) and α-Ga (space group Cmce).", "Magnetism: antiferromagnetic, with no net moment. Spins are opposed in half of the Mn–Mn pairs at 4.18 Å and in all at 5.91 Å. The spins form alternating (111) layers, 3.4 Å apart. The moments within atomic spheres, whose radii are about 0.4 of each atom's shortest bond and so grow with it, are Mn ±2.47 μB.", "This is the lowest state found from eight collinear starts. On the structure relaxed from parallel spins, rougher runs with fewer k-points give the states these energies in meV per Mn, by the share of Mn–Mn pairs that are opposed: this order (half at 4.18 Å and all at 5.91 Å), −43; 2/3 at 4.18 Å and 1/3 at 5.91 Å, −28; 2/3 at 4.18 Å and none at 5.91 Å, −20; parallel, 0. With each relaxed and with the full k-points, this state lies 41 meV per Mn below parallel spins. The list leaves out the state without moments, which lies at +827.", "Band gap (PBEsol): none, so it is a metal. The density of states at the Fermi level, averaged over about 0.1 eV, is 0.35 per eV per atom."]}, "run_times": {"this_calculation": ["PBEsol single point, 11 runs: from 7 s (4 atoms, 6×6×6 k-mesh, spin-polarised) to 34 s (16 atoms, 216 k-points, spin-polarised, light settings) on 4 vCPUs, summing to 2.5 min.", "PBEsol relaxation, 2 runs (4 atoms, spin-polarised): 12 s (9×9×9 k-mesh, 5 steps) and 23 s (16×16×16 k-mesh, 2 steps) on 4 vCPUs (Intel Xeon).", "PBEsol relaxation (8 atoms, 864 k-points, spin-polarised, 5 steps): 6 s on 16 vCPUs (AMD EPYC).", "PBEsol single point (4 atoms, 8×8×8 k-mesh, spin-polarised, light settings): 7 s on 4 vCPUs (Intel Xeon).", "PBEsol single point with band energies (8 atoms, 864 k-points, bands at 213 k-points, spin-polarised): 9 s on 16 vCPUs (AMD EPYC).", "Together these used 17 vCPU-minutes."]}}